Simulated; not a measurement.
{"material": "amorphous HfAl₂O₅", "defect": "Ba in place of Al", "method": "These results are calculated by density functional theory, in the hybrid HSE06 unless a key names another functional. The film is modelled by 6 periodic cells, with no surface, which were chosen from 8 for a low energy and a wide gap. First the learned potential PET-MAD-S 1.6 quenched them from the melt at about 70 K/ps, with springs to keep hot anions from pairing. r²SCAN then aged each by keeping whichever of over 100 local disturbances lowered it, and r²SCAN+rVV10 relaxed it to zero stress. Plain r²SCAN then relaxed its atoms once more. Each site is a random Al atom of a cell. The film only relaxes about the defect, and isn't melted or annealed with it, so an impurity that was there during growth may be bonded otherwise. Our plane-wave PAW DFT code relaxed each charge at fixed volume and spin, first in r²SCAN (500 eV) from distorted starts and from the neighbouring charges' structures, and then in HSE06 (450 eV) from the best of those, at the k-point (¼, ¼, ¼), with Γ too for the band edges. Spin–orbit coupling and zero-point motion are left out. Charged cells have Kumagai and Oba's correction, and vertical levels that of Gake et al., both in our own code, with the film's dielectric constants from perturbation theory in r²SCAN, at Γ in one to three of its cells.", "known_error": "In our tests, mostly on vacancies, H and main-group guests in oxides and nitrides, a site's thermodynamic level in HSE06 moved by 0.05 eV in VASP at the same structures (root mean square), by 0.2 in a cell four times as large, and by 0.2 with 60% more starts, which moved a mean of six sites by 0.1. Most hardly moved, and a few by 1 eV or more. Those starts moved HSE06's vertical levels by 0.4 eV, and formation energies in both HSE06 and r²SCAN by 0.2, apart from two sites in Si₃N₄. Where we compared them, HSE06's gaps of such cells lay from about 1.5 eV under measured ones (SiO₂ and AlN) to about 1 over (Nb₂O₅), so whether a level near an edge is in a real film's gap isn't settled.", "check_against_measurements": "In HSE06, eleven vertical levels in amorphous oxides were 0.9 eV from measured absorption, photoemission and detrapping energies (root mean square), which misses our bar of 0.6, though an absorption also has the attraction that these leave out. The error in a change was 1.2 eV, against 2.1 for predicting none. HSE06's thermodynamic levels in two silicate glasses failed against redox potentials in melts: under 80% of pairs were in order, and changes were worse than predicting none. A melt compensates each charge and these cells don't, and the errors follow the defect's charge, by about 1 eV for each unit.", "definitions": "A level is the Fermi level at which two relaxed charges are equal in energy, whatever barrier lies between them. A vertical level keeps the atoms of its first charge, and has no attraction between electron and hole. Each method's edges are its own highest filled and lowest empty levels of the same cell with nothing added. They can be tail states, and they and the film's own traps can lie on the miscoordinated atoms that a fast quench leaves. U is the level at which a charge gains an electron less that at which it loses one. It is given only at sites where every carrier is on or beside the defect, and the spin on the Ba changes in both steps with no bond between anions made or broken, so its mean needn't be the difference of the mean levels. A carrier counts as spread if under about half of it lies in a sphere of 15 atoms' volume. So small a cell can't hold a shallow, hydrogen-like state. A state with no unpaired electron is spin-restricted. Each method has its own state of each charge, which is the lowest that it found, except that one with a spread carrier has to be 0.7 eV lower to count, and one with a carrier trapped elsewhere 0.5 eV. Charges that weren't tried can be lower, as the film itself can trap further carriers. A bond is any contact within 0.45 Å of the covalent radii's sum that no third atom bridges at over 80°. Formation energies have the Fermi level at the method's own valence edge, and exchange atoms with bcc Ba and fcc Al. They leave out what the glass itself gained, where undoing the defect shows a gain. If the Ba held all the change, its formal valence would be the charge plus 3. An atom's spin or share is that in its Voronoi cell.", "charges_tried": ["0", "−1"], "site": "1 of 6", "place_angstrom": [1.52, 2.68, 6.97], "bonds_of_the_Al_that_was_there_in_r2scan": "O at 1.74, O at 1.78, O at 1.79, O at 1.86, O at 2.19 Å", "the_host_cells_atoms_by_number_of_bonds_in_r2scan": {"Al": {"4": 7, "5": 19, "6": 2}, "Hf": {"5": 1, "6": 4, "7": 8, "8": 1}, "O": {"2": 2, "3": 48, "4": 20}}, "structure_before_relaxing_made_from_the_r2scan_host": {"lattice_angstrom": [[10.701, 0.429, -0.087], [0.432, 10.55, 0.058], [-0.091, 0.06, 11.03]], "positions_angstrom": {"Al1": [8.18, 1.33, 3.96], "Al2": [1.84, 8.14, 5.42], "Al3": [6.03, 7.65, 1.26], "Al4": [7.5, 6.1, 3.25], "Al5": [4.05, 1.26, 1.24], "Al6": [1.04, 1.0, 4.58], "Al7": [5.02, 3.07, 10.17], "Al8": [5.67, 1.06, 7.17], "Al9": [3.54, 5.79, 11.49], "Al10": [9.41, 4.62, 0.32], "Al11": [4.93, 4.91, 3.36], "Al12": [7.87, 7.43, 9.69], "Al13": [9.04, 1.75, 6.68], "Al14": [6.92, 3.25, 7.72], "Al15": [5.75, 8.58, 8.24], "Al16": [3.57, 0.97, 8.9], "Al17": [7.53, 7.32, 6.59], "Al18": [4.56, 9.72, 5.93], "Al19": [3.55, 9.8, 3.42], "Al20": [8.38, 9.15, 2.15], "Al21": [6.75, 5.09, 10.49], "Al22": [5.56, 7.41, 4.66], "Al23": [1.27, 4.99, 5.55], "Al24": [7.17, 3.0, 2.05], "Al25": [10.53, 2.21, 2.16], "Al26": [9.54, 9.46, 4.95], "Al27": [5.02, 1.67, 4.08], "Hf28": [1.59, 10.29, 7.63], "Hf29": [3.28, 8.94, -0.15], "Hf30": [6.68, 10.73, 10.71], "Hf31": [8.6, 4.65, 5.59], "Hf32": [10.26, 10.85, 10.45], "Hf33": [10.01, 4.77, 8.39], "Hf34": [0.98, 8.99, 2.26], "Hf35": [10.34, 6.63, 2.71], "Hf36": [1.98, 3.88, 2.41], "Hf37": [4.54, 4.37, 6.23], "Hf38": [2.85, 7.07, 8.22], "Hf39": [10.35, 7.93, 7.48], "Hf40": [1.39, 2.87, 10.62], "Hf41": [0.49, 6.99, 10.68], "O42": [7.77, 4.12, 0.75], "O43": [2.21, -0.12, 9.38], "O44": [5.91, 6.91, 2.87], "O45": [2.28, 8.47, 3.8], "O46": [3.92, 5.57, 7.66], "O47": [8.78, 2.19, 2.43], "O48": [4.36, 7.45, 0.81], "O49": [1.09, 3.23, 8.57], "O50": [11.25, 6.41, 8.71], "O51": [6.91, 9.18, 9.52], "O52": [6.84, 9.27, 1.28], "O53": [7.34, 1.5, 7.35], "O54": [7.25, 6.62, 4.98], "O55": [9.96, 6.26, 0.68], "O56": [0.4, 1.39, 6.24], "O57": [4.9, 4.82, 10.82], "O58": [1.22, 8.4, 8.51], "O59": [2.63, 2.28, 1.32], "O60": [0.47, 9.01, 6.15], "O61": [5.11, 2.75, 7.21], "O62": [5.61, 2.14, 0.77], "O63": [2.95, 10.68, 4.95], "O64": [8.56, 2.8, 5.08], "O65": [6.7, 4.52, 6.45], "O66": [4.15, 0.7, 2.89], "O67": [4.6, 5.9, 4.83], "O68": [1.1, 2.42, 3.57], "O69": [1.18, 7.02, 1.69], "O70": [2.02, 4.62, 0.33], "O71": [8.42, 10.05, 3.61], "O72": [3.07, 8.68, 6.64], "O73": [6.48, 3.74, 9.33], "O74": [4.26, 8.16, 9.1], "O75": [5.04, 10.22, 7.71], "O76": [9.79, 9.53, 1.17], "O77": [8.03, 0.95, 10.65], "O78": [5.19, 0.65, 5.5], "O79": [3.66, 5.06, 2.17], "O80": [6.91, 6.78, 0.01], "O81": [4.58, 10.53, 11.15], "O82": [8.78, 3.42, 7.53], "O83": [1.17, 5.21, 3.82], "O84": [10.11, 3.74, 10.13], "O85": [3.32, 2.5, 9.88], "O86": [9.06, 6.25, 7.04], "O87": [5.36, 1.34, 9.22], "O88": [10.69, 4.52, 6.23], "O89": [0.11, 0.19, 3.27], "O90": [10.96, 1.52, 0.46], "O91": [6.58, 1.87, 3.36], "O92": [1.4, 6.61, 6.29], "O93": [8.47, 5.59, 9.7], "O94": [8.94, 0.54, 5.42], "O95": [8.76, 8.59, 6.32], "O96": [2.52, 6.86, 10.29], "O97": [2.85, 9.69, 1.76], "O98": [2.57, 1.3, 7.43], "O99": [10.47, 8.35, 3.78], "O100": [6.9, 7.16, 8.23], "O101": [4.43, 3.36, 4.22], "O102": [6.62, 4.52, 2.99], "O103": [9.51, 8.24, 9.44], "O104": [2.5, 3.84, 6.05], "O105": [8.4, 7.4, 2.43], "O106": [5.84, 8.25, 6.37], "O107": [10.1, 0.73, 8.36], "O108": [1.08, 8.97, 11.05], "O109": [10.76, 3.94, 1.51], "O110": [9.09, 5.32, 3.73], "O111": [4.79, 8.92, 4.29], "Ba112": [1.52, 2.68, 6.97]}}, "gap_in_hse06_ev": 5.98, "gap_in_r2scan_ev": 4.72, "levels": [{"charges": "0/−1", "above_valence_edge_in_hse06_ev": 0.98, "below_conduction_edge_in_hse06_ev": 5.0, "above_valence_edge_in_r2scan_ev": 0.19, "notes_on_hse06": ["Here the spin changes on the atoms beside the Ba, and hardly on the Ba itself."]}], "vertical_levels": [{"from_charge": "0", "to_charge": "−1", "above_valence_edge_in_hse06_ev": 2.83, "below_conduction_edge_in_hse06_ev": 3.15}], "states_in_hse06": [{"charge": "0", "unpaired_electrons": 1, "carriers": "on or beside the defect", "lowest_of_the_charges_tried_at_fermi_levels": "below 0.98 eV", "formation_energy_in_r2scan_ev": 2.44, "bonds_of_the_added_Ba": "O at 2.46, O at 2.64, O at 2.67, O at 2.74, O at 2.77, O at 2.83, O at 2.92, O at 2.94, O at 2.97 Å", "atoms_with_most_spin": [{"atom": "O49", "spin": 0.74, "from_the_added_atom_angstrom": 2.7, "bonds": "Hf at 2.10, Hf at 2.12, Ba at 2.74 Å"}, {"atom": "O84", "spin": 0.21, "from_the_added_atom_angstrom": 4.8, "bonds": "Al at 1.82, Hf at 2.08, Hf at 2.11 Å"}], "other_minima": [{"uncorrected_energy_over_this_in_hse06_ev": -0.27, "unpaired_electrons": 1, "carriers": "some trapped elsewhere in the film"}, {"uncorrected_energy_over_this_in_hse06_ev": 0.66, "unpaired_electrons": 1, "carriers": "some trapped elsewhere in the film"}], "unpaired_electrons_tried_in_either_method": [1], "starts": {"HSE06": 4, "r²SCAN": 12}, "largest_force_ev_per_angstrom": 0.014, "relaxed_positions_of_atoms_that_moved_over_0.15_angstrom": {"Al2": [1.41, 8.32, 5.3], "Al4": [7.59, 6.01, 3.15], "Al5": [4.22, 1.26, 1.32], "Al6": [0.83, 1.03, 4.64], "Al7": [4.83, 3.41, 9.42], "Al8": [5.8, 0.7, 7.19], "Al9": [3.52, 5.7, 11.35], "Al10": [9.55, 4.5, 0.28], "Al11": [4.83, 4.7, 3.31], "Al14": [7.04, 3.41, 7.68], "Al15": [5.55, 8.34, 8.41], "Al16": [3.47, 0.6, 9.21], "Al17": [7.58, 7.04, 6.48], "Al18": [4.12, 9.99, 6.12], "Al21": [6.85, 4.92, 10.53], "Al22": [5.29, 7.45, 4.42], "Al23": [1.37, 5.35, 5.61], "Al26": [9.35, 9.48, 4.98], "Hf28": [1.4, 10.36, 7.71], "Hf31": [8.92, 4.64, 5.43], "Hf37": [4.98, 5.54, 6.65], "Hf38": [2.49, 7.1, 8.03], "Hf39": [10.12, 8.05, 7.52], "Hf40": [1.47, 2.56, 10.66], "O42": [7.9, 4.0, 0.75], "O43": [1.6, 0.52, 9.64], "O44": [6.08, 7.1, 2.89], "O46": [4.47, 6.83, 8.14], "O51": [6.69, 8.95, 9.72], "O53": [7.19, 1.72, 7.22], "O54": [7.87, 6.34, 4.85], "O55": [10.11, 6.13, 0.68], "O56": [0.3, 1.25, 6.31], "O57": [4.89, 4.83, 10.54], "O58": [1.06, 8.5, 8.58], "O60": [0.2, 9.21, 6.24], "O61": [4.86, 3.72, 7.65], "O62": [5.85, 1.9, 0.94], "O63": [2.85, 10.85, 4.92], "O64": [8.79, 2.77, 5.0], "O65": [6.91, 4.71, 6.48], "O66": [4.26, 0.59, 2.92], "O67": [4.55, 5.8, 4.63], "O70": [2.11, 4.5, 0.27], "O72": [2.76, 8.69, 6.58], "O73": [6.64, 3.57, 9.38], "O74": [3.96, 9.12, 9.18], "O75": [5.61, 9.59, 7.14], "O77": [8.02, 0.79, 10.49], "O78": [4.8, 1.11, 5.75], "O80": [6.97, 6.6, 0.06], "O81": [4.47, 10.67, 11.08], "O83": [1.33, 5.25, 3.86], "O84": [10.23, 3.57, 9.99], "O85": [3.38, 2.43, 9.7], "O87": [5.27, 0.97, 8.89], "O88": [10.9, 4.67, 6.15], "O89": [-0.05, 0.19, 3.39], "O90": [10.89, 1.39, 0.66], "O91": [6.52, 2.02, 3.59], "O92": [0.94, 6.9, 6.28], "O94": [8.53, 0.51, 5.53], "O95": [8.59, 8.52, 6.28], "O98": [2.91, 0.5, 7.47], "O101": [3.97, 3.22, 3.84], "O102": [6.52, 4.53, 2.83], "O104": [2.84, 5.41, 6.67], "O106": [5.89, 7.27, 6.03], "O107": [9.82, 0.74, 8.32], "O109": [10.89, 3.79, 1.4], "O110": [9.24, 5.08, 3.37], "O111": [4.66, 9.05, 4.56], "Ba112": [2.7, 2.74, 6.48]}}, {"charge": "−1", "unpaired_electrons": 0, "lowest_of_the_charges_tried_at_fermi_levels": "above 0.98 eV", "formation_energy_in_r2scan_ev": 2.64, "correction_included_in_hse06_ev": -0.24, "bonds_of_the_added_Ba": "O at 2.48, O at 2.53, O at 2.63, O at 2.68, O at 2.83, O at 2.85, O at 2.87, O at 3.00, O at 3.04 Å", "other_minima": [{"uncorrected_energy_over_this_in_hse06_ev": 0.22, "unpaired_electrons": 0}], "unpaired_electrons_tried_in_either_method": [0], "starts": {"HSE06": 2, "r²SCAN": 10}, "largest_force_ev_per_angstrom": 0.037, "relaxed_positions_of_atoms_that_moved_over_0.15_angstrom": {"Al2": [1.4, 8.32, 5.29], "Al4": [7.6, 6.0, 3.16], "Al5": [4.19, 1.29, 1.29], "Al6": [0.85, 1.04, 4.64], "Al7": [4.84, 3.45, 9.41], "Al8": [5.82, 0.69, 7.17], "Al9": [3.52, 5.72, 11.34], "Al11": [4.82, 4.7, 3.3], "Al14": [7.09, 3.42, 7.71], "Al15": [5.58, 8.35, 8.41], "Al16": [3.5, 0.6, 9.21], "Al17": [7.6, 6.99, 6.5], "Al18": [4.13, 10.0, 6.11], "Al21": [6.85, 4.93, 10.54], "Al22": [5.3, 7.46, 4.42], "Al23": [1.39, 5.36, 5.59], "Al26": [9.36, 9.47, 4.99], "Hf28": [1.41, 10.35, 7.71], "Hf31": [8.96, 4.64, 5.44], "Hf33": [10.25, 4.7, 8.35], "Hf37": [4.99, 5.54, 6.65], "Hf38": [2.5, 7.1, 8.02], "Hf39": [10.13, 8.01, 7.53], "Hf40": [1.46, 2.65, 10.48], "O43": [1.6, 0.54, 9.62], "O44": [6.09, 7.1, 2.9], "O46": [4.48, 6.84, 8.13], "O49": [1.31, 3.35, 8.58], "O51": [6.7, 8.93, 9.74], "O53": [7.19, 1.74, 7.23], "O54": [7.89, 6.32, 4.87], "O55": [10.09, 6.16, 0.69], "O56": [0.3, 1.23, 6.3], "O57": [4.88, 4.86, 10.52], "O58": [1.07, 8.5, 8.56], "O60": [0.2, 9.2, 6.24], "O61": [4.86, 3.75, 7.65], "O62": [5.84, 1.9, 0.95], "O63": [2.86, 10.85, 4.91], "O64": [8.79, 2.75, 5.01], "O65": [6.94, 4.74, 6.53], "O67": [4.55, 5.81, 4.63], "O72": [2.76, 8.68, 6.57], "O73": [6.63, 3.56, 9.4], "O74": [3.97, 9.13, 9.18], "O75": [5.63, 9.58, 7.12], "O77": [8.02, 0.79, 10.49], "O78": [4.82, 1.09, 5.74], "O79": [3.71, 5.09, 2.02], "O80": [6.95, 6.61, 0.09], "O81": [4.47, 10.66, 11.09], "O82": [8.94, 3.43, 7.45], "O83": [1.35, 5.26, 3.84], "O84": [10.18, 3.6, 10.07], "O85": [3.46, 2.4, 9.71], "O86": [9.2, 6.19, 7.11], "O87": [5.3, 0.91, 8.88], "O88": [10.94, 4.64, 6.09], "O89": [-0.06, 0.19, 3.4], "O90": [10.86, 1.38, 0.68], "O91": [6.52, 2.0, 3.59], "O92": [0.94, 6.89, 6.27], "O94": [8.5, 0.49, 5.55], "O95": [8.6, 8.48, 6.28], "O98": [2.92, 0.48, 7.46], "O101": [3.96, 3.22, 3.82], "O102": [6.51, 4.52, 2.86], "O104": [2.86, 5.44, 6.64], "O106": [5.92, 7.27, 6.02], "O107": [9.83, 0.75, 8.32], "O109": [10.86, 3.84, 1.45], "O110": [9.25, 5.08, 3.37], "O111": [4.67, 9.05, 4.55], "Ba112": [2.69, 2.77, 6.54]}}]}